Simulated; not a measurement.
{"material": "amorphous SiO₂/largely crystalline HfO₂ with an oxide layer of 75% Tb and 25% Y", "family": "dipole layers between amorphous silica and largely crystalline hafnia", "design": {"dopant": "Tb", "codopant": "Y", "share": 25}, "added_cations_1e14_per_cm2": {"Tb": 5.44, "Y": 1.81}, "method": "Learned potentials made this structure. NEP89 quenched the two films, and PET-MAD relaxed them, and then, with every mass set to 25 u, melted the middle of the stack at 5000 K, held it at 3200 K for 4.5 ps, cooled it to 1400 K in 9 ps and then to 100 K, and relaxed it. r²SCAN in our DFT code at 500 eV (PAW, Γ point, dipole correction) then relaxed it for up to 12 steps, towards 0.12 eV/Å. Atoms tagged 0 stayed where the potentials put them, and those tagged 2 moved as one body. The undoped stacks' and crystalline oxides' values were calculated beforehand in our DFT code, with the same PAW files. A threshold shift is the vacuum step of a blank, which is the same stack with a layer of HfO₂, less this stack's. The learned potential is poor for open 4f shells, so it melted Y in place of Tb, and only the DFT relaxation tells the two apart. There Tb is trivalent, with its 4f electrons held in the core, so their levels are left out of the gap.", "check_against_measurements": "This method missed its check: for six elements, differences between mean shifts were 0.32 V off, where 0.25 was allowed and predicting no change gives 0.44. That supports a large change's direction, and not its size. The other quantities are unchecked. No measured shift was compared for Tb. Measured with Y alone, in other stacks: −0.14 V for 0.1 nm of its oxide, and −0.22 V for 0.7 nm (Zheng et al., IEEE Transactions on Electron Devices, 2022).", "limits": "There is no silicon channel, gate metal or fixed charge, and the layer was put at the interface by hand. The potentials have no explicit long-range electrostatics. PET-MAD's energies favour large dipoles more than r²SCAN's do, so it probably exaggerates differences between layers. The slab's free faces can set its gap. The melt's height is fixed by an assumed volume for each oxide, which the added thickness mostly repeats.", "note": "This is one small glass. Its step scatters from glass to glass by 0.6 to 1.2 V, depending on the layer, so only the mean of many is a prediction. A state's shares are as our DFT code divides it among the atoms, and another division would give other shares.", "caution": "Some of these results are doubtful; see the notes after them.", "zero_of_the_shifts": "The blank only adds HfO₂ to HfO₂, which should shift nothing, yet its vacuum step lies 0.26 ± 0.05 V from that of the stack with no layer, for an unknown cause. So the zero of these shifts is unsure by about that much, and those from the blank were mostly more negative than the measured ones.", "threshold_shift_of_all_cells_V": {"mean": -0.45, "standard_error": 0.07, "cells": 126, "mean_from_the_stack_with_no_layer": -0.193}, "r2SCAN": {"vacuum_step_hafnia_less_silica_eV": -0.333, "slab_gap_eV": 3.987, "highest_filled_state_shares": {"Si": 0.0, "O": 0.96, "Hf": 0.04, "Tb": 0.0, "Y": 0.0}, "lowest_empty_state_shares": {"Si": 0.05, "O": 0.6, "Hf": 0.08, "Tb": 0.24, "Y": 0.03}, "threshold_shift_V": -1.688, "largest_force_left_eV_per_angstrom": 0.099, "dopants": {"Tb": {"effective_coordination_number": 5.21, "oxygen_bond_angstrom": 2.264, "share_of_its_oxygens_on_Si": 0.54, "share_of_its_oxygens_on_Hf": 0.54}, "Y": {"effective_coordination_number": 5.19, "oxygen_bond_angstrom": 2.255, "share_of_its_oxygens_on_Si": 0.18, "share_of_its_oxygens_on_Hf": 0.82}}, "Si_O_Si_bridges": 42, "oxygens_on_one_Si": 12, "O_O_bonds": 0}, "structure_from_the_learned_potentials": {"cell_angstrom": [10.5, 10.5, 29.0], "elements": "Si O O Si O O Si O O O O O O O O O O O Si Si O Si O O O O Si Si O O Si O O Si Si O Si O Si Si O O O O Si Si O O O O O O O Si Si O O O Si Si Si O O Si O O O Si O O O Si O Hf Hf O Hf O O O Hf O O Hf O O O O O O Hf Hf Hf O O O O Hf O Hf Hf O O Hf Hf O O Hf O Hf Hf O Hf O Hf O Hf O O O O O Hf O O Hf O O O Hf O O O O O O O O O O O Hf O Hf Tb O Y O Tb Tb O Tb O O O Tb O O O Tb O O Y O", "tags": "11011001011100100110111101100100010001010000011110010010001101101000101011122212211221222112121122221112122112222112111122112212112121122122111211111111111111111111", "positions_angstrom": [[4.16, 9.607, 11.449], [3.382, 6.66, 9.715], [6.627, 9.704, 5.33], [9.121, 2.722, 11.807], [7.531, 6.294, 12.245], [6.718, 4.893, 7.524], [4.509, 2.993, 8.237], [5.872, 2.929, 9.126], [7.6, 8.615, 7.622], [9.905, 3.26, 10.466], [5.005, 6.316, 13.89], [7.787, 9.578, 10.308], [5.556, 5.339, 5.187], [1.045, 4.351, 5.848], [4.095, 9.827, 9.836], [8.348, 3.036, 8.187], [1.243, 9.675, 5.461], [7.438, 4.869, 10.003], [2.074, 6.378, 10.658], [0.204, 8.68, 6.238], [4.72, 8.174, 11.928], [9.037, 10.06, 11.292], [2.798, 10.119, 12.175], [1.139, 7.63, 10.27], [4.457, 6.346, 7.306], [7.673, 3.312, 12.162], [4.389, 6.64, 12.418], [7.862, 9.688, 6.407], [9.864, 2.401, 6.15], [1.333, 5.0, 10.272], [4.021, 10.445, 8.347], [7.293, 3.114, 5.739], [2.915, 6.08, 5.214], [0.901, 3.449, 9.836], [3.371, 5.82, 8.369], [4.822, 3.277, 6.658], [7.117, 3.914, 8.768], [9.199, 7.589, 9.404], [1.555, 5.878, 6.103], [6.776, 6.078, 10.839], [3.652, 4.265, 8.787], [3.831, 10.454, 5.226], [1.917, 5.953, 7.684], [3.85, 1.557, 8.436], [6.113, 4.17, 6.185], [2.954, 3.405, 14.316], [5.277, 5.627, 11.423], [9.686, 5.467, 14.123], [5.199, 0.254, 12.045], [1.891, 1.73, 6.079], [5.171, 9.845, 7.365], [2.468, 1.857, 13.941], [8.015, 0.734, 6.896], [0.844, 2.901, 6.584], [0.037, 4.116, 14.166], [9.223, 9.119, 5.729], [2.683, 10.059, 7.511], [0.941, 3.118, 8.197], [0.067, 8.474, 9.406], [7.754, 8.327, 9.229], [2.395, 0.167, 6.024], [10.228, 3.509, 15.669], [4.978, 3.632, 19.939], [8.362, 2.306, 6.716], [10.338, 9.781, 10.347], [4.749, 7.971, 5.308], [0.517, 7.113, 5.846], [4.431, 6.442, 5.692], [6.623, 7.322, 9.807], [0.293, 8.938, 7.845], [4.184, 3.562, 13.243], [5.069, 9.499, 5.766], [2.685, 0.419, 16.509], [6.186, 2.114, 19.55], [9.051, 0.164, 18.478], [3.7, 9.115, 21.994], [4.817, 7.366, 22.282], [6.182, 0.363, 23.755], [10.195, 7.426, 20.14], [3.698, 5.62, 21.994], [4.815, 0.365, 22.28], [9.937, 5.865, 17.94], [1.654, 4.345, 13.979], [7.481, 9.109, 23.383], [3.7, 2.117, 21.992], [10.293, 1.739, 18.067], [8.95, 5.612, 21.994], [6.226, 2.109, 21.796], [8.625, 0.359, 23.805], [6.927, 3.616, 15.41], [9.138, 7.614, 17.359], [2.232, 9.113, 23.387], [0.996, 1.996, 19.699], [3.376, 3.867, 23.806], [2.19, 7.317, 20.156], [2.474, 5.432, 18.613], [8.625, 3.858, 23.804], [4.814, 3.868, 22.28], [8.63, 7.361, 23.811], [7.477, 2.108, 23.381], [9.033, 10.25, 14.811], [8.19, 0.424, 16.639], [7.409, 2.876, 18.026], [2.229, 2.116, 23.382], [6.642, 1.8, 16.196], [0.933, 3.866, 23.756], [8.951, 9.109, 21.994], [1.147, 9.007, 19.7], [7.832, 8.635, 18.477], [10.069, 7.361, 22.286], [10.065, 3.86, 22.281], [0.98, 9.104, 21.803], [7.48, 5.61, 23.383], [10.265, 0.293, 20.186], [6.254, 9.184, 19.636], [3.381, 7.368, 23.813], [3.648, 0.13, 18.194], [4.99, 0.344, 20.035], [7.061, 8.778, 14.624], [10.364, 9.168, 18.065], [6.228, 9.107, 21.799], [6.188, 7.361, 23.756], [5.845, 10.248, 13.938], [7.483, 0.958, 14.306], [6.183, 3.864, 23.754], [2.229, 5.616, 23.386], [2.368, 2.524, 18.37], [0.976, 2.109, 21.798], [7.492, 0.444, 19.675], [0.782, 5.754, 19.67], [6.227, 5.611, 21.798], [2.258, 0.284, 19.683], [0.978, 5.61, 21.8], [9.605, 8.408, 15.537], [3.179, 3.484, 15.896], [3.375, 0.367, 23.805], [8.949, 2.108, 21.99], [4.673, 6.162, 17.314], [0.938, 7.36, 23.761], [0.934, 0.365, 23.756], [0.33, 0.444, 15.006], [3.672, 7.211, 18.747], [5.076, 7.555, 20.122], [10.065, 0.36, 22.281], [1.258, 2.067, 16.43], [1.952, 2.486, 10.569], [3.959, 4.008, 17.921], [7.747, 6.507, 16.233], [8.593, 7.26, 13.875], [3.35, 1.854, 11.903], [2.776, 6.429, 12.147], [5.538, 7.52, 15.825], [5.142, 1.701, 17.78], [9.088, 9.306, 12.775], [5.109, 1.093, 15.146], [2.424, 10.19, 14.514], [10.119, 3.003, 13.066], [8.955, 1.114, 11.63], [2.59, 8.775, 18.151], [6.315, 4.324, 13.384], [0.125, 3.855, 20.101], [4.343, 9.053, 14.698], [8.551, 4.422, 16.81], [5.093, 9.085, 17.929]]}, "structure_after_r2SCAN": {"cell_angstrom": [10.5, 10.5, 29.0], "elements": "Si O O Si O O Si O O O O O O O O O O O Si Si O Si O O O O Si Si O O Si O O Si Si O Si O Si Si O O O O Si Si O O O O O O O Si Si O O O Si Si Si O O Si O O O Si O O O Si O Hf Hf O Hf O O O Hf O O Hf O O O O O O Hf Hf Hf O O O O Hf O Hf Hf O O Hf Hf O O Hf O Hf Hf O Hf O Hf O Hf O O O O O Hf O O Hf O O O Hf O O O O O O O O O O O Hf O Hf Tb O Y O Tb Tb O Tb O O O Tb O O O Tb O O Y O", "tags": "11011001011100100110111101100100010001010000011110010010001101101000101011122212211221222112121122221112122112222112111122112212112121122122111211111111111111111111", "positions_angstrom": [[4.184, 9.592, 11.392], [3.363, 6.693, 9.69], [6.627, 9.704, 5.33], [9.078, 2.785, 11.703], [7.46, 6.312, 12.207], [6.718, 4.893, 7.524], [4.509, 2.993, 8.237], [5.869, 2.932, 9.126], [7.6, 8.615, 7.622], [9.858, 3.378, 10.39], [4.983, 6.349, 13.825], [7.793, 9.636, 10.227], [5.556, 5.339, 5.187], [1.045, 4.351, 5.848], [4.097, 9.771, 9.784], [8.348, 3.036, 8.187], [1.243, 9.675, 5.461], [7.431, 4.919, 9.956], [2.066, 6.394, 10.643], [0.204, 8.68, 6.238], [4.733, 8.166, 11.862], [9.054, 10.139, 11.174], [2.82, 10.125, 12.072], [1.116, 7.642, 10.286], [4.457, 6.346, 7.306], [7.614, 3.334, 12.02], [4.379, 6.65, 12.358], [7.862, 9.688, 6.407], [9.864, 2.401, 6.15], [1.351, 5.013, 10.245], [4.021, 10.445, 8.347], [7.293, 3.114, 5.739], [2.915, 6.08, 5.214], [0.873, 3.477, 9.818], [3.371, 5.82, 8.369], [4.822, 3.277, 6.658], [7.117, 3.914, 8.768], [9.194, 7.609, 9.418], [1.555, 5.878, 6.103], [6.736, 6.105, 10.792], [3.652, 4.265, 8.787], [3.831, 10.454, 5.226], [1.917, 5.953, 7.684], [3.85, 1.557, 8.436], [6.113, 4.17, 6.185], [3.025, 3.421, 14.095], [5.234, 5.646, 11.332], [9.882, 5.615, 13.764], [5.236, 0.259, 11.894], [1.891, 1.73, 6.079], [5.171, 9.845, 7.365], [2.559, 1.86, 13.761], [8.015, 0.734, 6.896], [0.844, 2.901, 6.584], [0.084, 4.205, 13.956], [9.223, 9.119, 5.729], [2.683, 10.059, 7.511], [0.941, 3.118, 8.197], [0.068, 8.485, 9.399], [7.752, 8.344, 9.218], [2.395, 0.167, 6.024], [10.262, 3.689, 15.483], [5.064, 3.709, 19.685], [8.362, 2.306, 6.716], [10.366, 9.839, 10.26], [4.749, 7.971, 5.308], [0.517, 7.113, 5.846], [4.431, 6.442, 5.692], [6.604, 7.362, 9.78], [0.293, 8.938, 7.845], [4.22, 3.594, 13.0], [5.069, 9.499, 5.766], [2.748, 0.52, 16.278], [6.268, 2.182, 19.324], [9.137, 0.244, 18.25], [3.78, 9.189, 21.707], [4.898, 7.441, 21.996], [6.263, 0.438, 23.468], [10.273, 7.513, 19.833], [3.779, 5.695, 21.708], [4.896, 0.44, 21.993], [10.061, 5.951, 17.682], [1.705, 4.308, 13.752], [7.561, 9.184, 23.097], [3.78, 2.192, 21.706], [10.359, 1.831, 17.808], [9.031, 5.687, 21.708], [6.307, 2.184, 21.51], [8.706, 0.434, 23.519], [7.016, 3.736, 15.293], [9.27, 7.709, 17.143], [2.313, 9.188, 23.101], [1.074, 2.083, 19.423], [3.456, 3.942, 23.52], [2.27, 7.39, 19.902], [2.548, 5.5, 18.348], [8.705, 3.932, 23.518], [4.895, 3.943, 21.994], [8.71, 7.436, 23.525], [7.558, 2.183, 23.094], [9.075, 10.351, 14.621], [8.252, 0.518, 16.43], [7.516, 2.94, 17.85], [2.31, 2.19, 23.096], [6.739, 1.902, 16.011], [1.014, 3.94, 23.47], [9.032, 9.184, 21.707], [1.246, 9.088, 19.427], [7.927, 8.711, 18.219], [10.15, 7.436, 21.999], [10.146, 3.935, 21.994], [1.061, 9.179, 21.517], [7.561, 5.685, 23.097], [10.357, 0.368, 19.912], [6.338, 9.259, 19.364], [3.462, 7.442, 23.527], [3.736, 0.219, 17.936], [5.062, 0.41, 19.763], [7.134, 8.93, 14.489], [10.472, 9.279, 17.793], [6.309, 9.182, 21.513], [6.268, 7.436, 23.47], [5.891, 10.368, 13.799], [7.551, 1.079, 14.1], [6.264, 3.939, 23.468], [2.31, 5.691, 23.1], [2.461, 2.611, 18.121], [1.057, 2.184, 21.512], [7.568, 0.507, 19.432], [0.866, 5.826, 19.401], [6.308, 5.686, 21.512], [2.336, 0.365, 19.402], [1.058, 5.684, 21.514], [9.723, 8.522, 15.334], [3.284, 3.571, 15.656], [3.456, 0.442, 23.518], [9.03, 2.183, 21.704], [4.785, 6.207, 17.114], [1.019, 7.435, 23.475], [1.015, 0.44, 23.469], [0.35, 0.585, 14.834], [3.739, 7.258, 18.507], [5.164, 7.632, 19.84], [10.146, 0.434, 21.995], [1.328, 2.196, 16.178], [1.873, 2.469, 10.54], [4.059, 4.086, 17.682], [7.88, 6.608, 15.983], [8.648, 7.331, 13.752], [3.425, 1.857, 11.722], [2.762, 6.455, 12.125], [5.634, 7.656, 15.695], [5.236, 1.789, 17.543], [9.132, 9.381, 12.632], [5.19, 1.268, 14.941], [2.38, 10.171, 14.355], [10.068, 3.032, 12.965], [8.952, 1.19, 11.457], [2.7, 8.843, 17.89], [6.318, 4.378, 13.312], [0.187, 3.933, 19.813], [4.404, 9.177, 14.548], [8.625, 4.513, 16.7], [5.207, 9.186, 17.635]]}, "notes_on_the_results": {"known_limit": "Where our DFT code holds a lanthanide's 4f shell in the core, it uses pslibrary's PAW files with an added f projector. That projector was set by agreement with VASP, so a repeat in VASP isn't wholly independent. "}, "run_times": ["melt and quench of 2 cells with the learned potential PET-MAD, 64 runs (164 atoms): 2,499 to 4,549 s each on 4 vCPUs (AMD EPYC, Intel Xeon).", "r²SCAN relaxation in our DFT code, 127 runs (164 atoms): 147 to 1,082 s each on 16 vCPUs (AMD EPYC, Intel Xeon).", "HSE06 single point in our DFT code, 4 runs (164 atoms): 562 to 1,181 s each on 16 vCPUs (AMD EPYC, Intel Xeon)."]}